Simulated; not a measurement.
{"material": "amorphous Hf₀.₆Y₀.₄O₁.₈ on 4H-SiC", "family": "amorphous insulators on GaN and silicon carbide", "design": {"channel": "4H-SiC", "host": "Hf", "guest": "Y", "share": 0.4, "nitrogen": 0}, "what": "one cell of amorphous Hf₀.₆Y₀.₄O₁.₈", "formula": "Hf21Y14O63", "method": "Quenched from the melt with the learned potential PET-MAD, which also gave the vibrations, and relaxed with its cell in r²SCAN (our DFT code). The gap with vibrations is from one snapshot, so its difference from the gap at rest is noisy. A gap is at Γ. It passes over one filled level for every 20 anions, and up to as many empty ones that are spread over fewer than ten atoms. The optical permittivity is from r²SCAN in VASP.", "check_against_measurements": {"summary": "Barriers for holes were compared with 18 photoemission values from three groups, mostly of simple oxides on GaN. A change of insulator within one group's values was 0.63 eV off, against 1.03 eV for predicting no change, but among the metal oxides alone it was hardly better than predicting no change. Barriers for electrons failed the same check (1.6 eV off, no better than no change), and oxynitrides, the interface's own dipole and the other properties are unchecked.", "properties": {"barrier for holes": {"bar": "missed, with an error in a change of 0.63 eV, where 0.5 was allowed and predicting no change gives 1.03", "least_change_taken_as_resolved": "0.65 eV"}}, "failed": {"barrier for electrons": "an error in a change of 1.63 eV, against a bar of 0.50 and 1.60 for predicting no change"}}, "known_limit": "Against 12 measured cases on GaN and SiC, ten of this method's conduction edges were within about 0.8 eV, as often high as low. MgO's was about 3 eV too low, and that of an oxide of Al and Ti 1.5 eV too high. So a change in the barrier for electrons between insulators was no better than predicting none.", "caveats": ["By our own rule, a cell is partly crystallised if its cations' strongest Bragg peak is over half a perfect crystal's. Glassy ones have 0.15 to 0.4 of it, and some lie between.", "The hybrid's gaps of these glasses can miss those of real films by about 2 eV either way. Silica's is 9.9 eV against a measured 8.9 (Afanas'ev and Stesmans, 2000), and MgO's barriers on GaN are 2.3 eV for holes and 0.1 for electrons, against a measured 1.2 and 2.8 (Supardan and colleagues, 2019)."], "quench_ps": 14.1, "partly_crystallised": false, "density_g_cm3": 7.17, "optical_permittivity_zz": 3.899, "gap_ev": {"r2scan": 4.609, "hse06": 5.631, "dielectric_dependent_pbe0": 6.437, "dielectric_dependent_pbe0_with_vibrations": 6.243}, "cations": {"Hf": {"anions_around": 6.143, "median_bond_angstrom": 2.085}, "Y": {"anions_around": 6.929, "median_bond_angstrom": 2.354}}, "largest_force_left_ev_angstrom": 0.046, "structure_from_learned_potential": {"lattice_angstrom": [[11.183, 0.0, 0.0], [0.0, 11.183, 0.0], [0.0, 0.0, 11.183]], "sites_fractional": [["O", 0.6495, 0.6827, 0.7752], ["Hf", 0.9727, 0.1274, 0.4991], ["Hf", 0.4742, 0.5705, 0.1919], ["Hf", 0.721, 0.5768, 0.3284], ["O", 0.0262, 0.0719, 0.943], ["O", 0.1726, 0.1151, 0.4749], ["O", 0.2153, 0.759, 0.9857], ["Hf", 0.6995, 0.9229, 0.4413], ["Hf", 0.9137, 0.5413, 0.1027], ["Y", 0.7931, 0.9972, 0.7132], ["O", 0.1313, 0.8786, 0.7565], ["O", 0.8107, 0.5091, 0.4717], ["Hf", 0.2136, 0.3315, 0.8021], ["Y", 0.692, 0.3121, 0.1172], ["O", 0.4856, 0.5328, 0.9105], ["O", 0.8468, 0.4024, 0.0125], ["O", 0.7389, 0.9773, 0.2764], ["O", 0.459, 0.7324, 0.5481], ["Hf", 0.8515, 0.0134, 0.9763], ["O", 0.2588, 0.4233, 0.6432], ["Y", 0.1705, 0.991, 0.3123], ["Hf", 0.6199, 0.496, 0.7944], ["O", 0.0498, 0.4469, 0.2281], ["O", 0.9314, 0.9426, 0.1284], ["O", 0.8065, 0.14, 0.8499], ["Y", 0.8015, 0.6331, 0.6303], ["O", 0.7191, 0.7538, 0.378], ["O", 0.235, 0.6405, 0.5331], ["O", 0.8718, 0.6921, 0.0161], ["Hf", 0.1648, 0.1389, 0.0501], ["O", 0.8836, 0.2252, 0.3617], ["O", 0.2819, 0.4071, 0.3941], ["Y", 0.8055, 0.8005, 0.1794], ["O", 0.9729, 0.0851, 0.672], ["O", 0.2802, 0.2717, 0.1172], ["O", 0.9759, 0.6616, 0.6964], ["Hf", 0.8942, 0.0871, 0.2399], ["O", 0.4207, 0.7499, 0.8015], ["O", 0.2521, 0.0785, 0.8973], ["O", 0.9813, 0.9939, 0.3791], ["O", 0.6268, 0.3547, 0.9129], ["Y", 0.1873, 0.5909, 0.3354], ["O", 0.7937, 0.145, 0.1011], ["O", 0.2428, 0.8, 0.2683], ["O", 0.285, 0.5333, 0.164], ["Hf", 0.3256, 0.6313, 0.9082], ["O", 0.2393, 0.9969, 0.1271], ["O", 0.6086, 0.9428, 0.7991], ["Hf", 0.4551, 0.3423, 0.966], ["O", 0.2002, 0.6377, 0.7751], ["O", 0.5121, 0.1734, 0.0158], ["Y", 0.028, 0.7365, 0.8821], ["O", 0.3627, 0.0722, 0.328], ["O", 0.7192, 0.831, 0.6052], ["O", 0.1893, 0.1916, 0.6924], ["O", 0.4005, 0.9663, 0.6745], ["O", 0.4548, 0.9277, 0.0019], ["O", 0.4302, 0.6945, 0.0573], ["Hf", 0.9369, 0.4075, 0.3781], ["O", 0.1062, 0.2951, 0.9527], ["O", 0.5597, 0.5023, 0.3518], ["O", 0.5475, 0.479, 0.6419], ["O", 0.3869, 0.2645, 0.8213], ["O", 0.2739, 0.8984, 0.4784], ["Hf", 0.5501, 0.8184, 0.6824], ["Y", 0.8904, 0.3295, 0.8442], ["Hf", 0.1709, 0.4238, 0.0848], ["Y", 0.4186, 0.5267, 0.5127], ["O", 0.5255, 0.9489, 0.4694], ["Hf", 0.1106, 0.047, 0.7857], ["Y", 0.445, 0.065, 0.8573], ["O", 0.066, 0.5516, 0.008], ["Hf", 0.2177, 0.2913, 0.522], ["O", 0.7033, 0.9098, 0.0406], ["Hf", 0.3716, 0.0548, 0.5102], ["O", 0.0522, 0.4103, 0.7471], ["Hf", 0.4018, 0.8108, 0.381], ["O", 0.0342, 0.3031, 0.5027], ["O", 0.6443, 0.6411, 0.1622], ["Hf", 0.3243, 0.8437, 0.1028], ["O", 0.7929, 0.0528, 0.5235], ["O", 0.3915, 0.2307, 0.5076], ["O", 0.8005, 0.431, 0.2423], ["O", 0.0475, 0.5282, 0.4646], ["O", 0.4989, 0.4013, 0.1391], ["O", 0.4767, 0.8632, 0.2298], ["Y", 0.2729, 0.7938, 0.6567], ["O", 0.89, 0.892, 0.8472], ["O", 0.0634, 0.1413, 0.1997], ["O", 0.7926, 0.4729, 0.7485], ["Y", 0.5868, 0.7786, 0.9582], ["Y", 0.4132, 0.2633, 0.2862], ["Hf", 0.1058, 0.5485, 0.638], ["O", 0.3881, 0.6379, 0.3408], ["O", 0.5859, 0.1987, 0.2491], ["O", 0.8914, 0.6405, 0.255], ["O", 0.2836, 0.4492, 0.9338], ["Y", 0.5717, 0.0299, 0.1518]]}, "structure_after_r2scan": {"lattice_angstrom": [[11.025, -0.05, 0.082], [-0.05, 11.162, 0.296], [0.082, 0.296, 11.303]], "sites_fractional": [["O", 0.6492, 0.6849, 0.7839], ["Hf", 0.9736, 0.1208, 0.4934], ["Hf", 0.4722, 0.5686, 0.1925], ["Hf", 0.7168, 0.5703, 0.3322], ["O", 0.0274, 0.0807, 0.9419], ["O", 0.1757, 0.1143, 0.4765], ["O", 0.2117, 0.7602, 0.986], ["Hf", 0.7038, 0.9181, 0.4419], ["Hf", 0.9119, 0.5447, 0.1058], ["Y", 0.7935, 0.9959, 0.713], ["O", 0.1349, 0.8785, 0.7594], ["O", 0.8057, 0.4966, 0.4725], ["Hf", 0.2134, 0.3379, 0.8018], ["Y", 0.6939, 0.3153, 0.1172], ["O", 0.4806, 0.5316, 0.9138], ["O", 0.8492, 0.4097, 0.0152], ["O", 0.741, 0.9742, 0.2755], ["O", 0.4593, 0.731, 0.5505], ["Hf", 0.851, 0.018, 0.9759], ["O", 0.2604, 0.4257, 0.6394], ["Y", 0.1749, 0.9915, 0.3116], ["Hf", 0.6185, 0.5001, 0.8002], ["O", 0.0493, 0.4453, 0.2306], ["O", 0.9341, 0.9456, 0.1286], ["O", 0.8036, 0.1397, 0.8425], ["Y", 0.7947, 0.6302, 0.6197], ["O", 0.7212, 0.7439, 0.3903], ["O", 0.2329, 0.6465, 0.5276], ["O", 0.8675, 0.6968, 0.0186], ["Hf", 0.171, 0.1383, 0.0446], ["O", 0.8878, 0.2227, 0.3534], ["O", 0.2793, 0.4079, 0.396], ["Y", 0.8064, 0.8013, 0.1831], ["O", 0.9768, 0.0754, 0.6653], ["O", 0.2892, 0.2738, 0.1065], ["O", 0.972, 0.6668, 0.6846], ["Hf", 0.8972, 0.0878, 0.2351], ["O", 0.4158, 0.7495, 0.801], ["O", 0.2543, 0.0755, 0.8945], ["O", 0.9833, 0.9908, 0.3766], ["O", 0.6275, 0.3562, 0.9217], ["Y", 0.1854, 0.588, 0.3336], ["O", 0.8019, 0.1516, 0.0943], ["O", 0.2379, 0.7952, 0.2717], ["O", 0.284, 0.5307, 0.1608], ["Hf", 0.3205, 0.6325, 0.9121], ["O", 0.2445, 0.9957, 0.1278], ["O", 0.6078, 0.9391, 0.7985], ["Hf", 0.4471, 0.3401, 0.9742], ["O", 0.197, 0.6359, 0.7748], ["O", 0.5073, 0.1687, 0.0167], ["Y", 0.0257, 0.7348, 0.8761], ["O", 0.3669, 0.0801, 0.3225], ["O", 0.7206, 0.8295, 0.6085], ["O", 0.1857, 0.1973, 0.6984], ["O", 0.4049, 0.9639, 0.6678], ["O", 0.4536, 0.9262, 0.9998], ["O", 0.4311, 0.6942, 0.0559], ["Hf", 0.9348, 0.4037, 0.3793], ["O", 0.1036, 0.299, 0.9554], ["O", 0.5541, 0.4874, 0.3532], ["O", 0.5609, 0.4978, 0.6407], ["O", 0.3886, 0.273, 0.8245], ["O", 0.2742, 0.8993, 0.4747], ["Hf", 0.5476, 0.8175, 0.6838], ["Y", 0.8881, 0.3322, 0.8513], ["Hf", 0.1667, 0.4204, 0.0859], ["Y", 0.4179, 0.5235, 0.5168], ["O", 0.5284, 0.9462, 0.4602], ["Hf", 0.1077, 0.0456, 0.7876], ["Y", 0.4491, 0.0683, 0.8573], ["O", 0.0663, 0.5543, 0.0081], ["Hf", 0.2162, 0.2882, 0.5261], ["O", 0.702, 0.9151, 0.0444], ["Hf", 0.376, 0.0526, 0.5031], ["O", 0.0491, 0.4118, 0.7453], ["Hf", 0.3984, 0.804, 0.3828], ["O", 0.0314, 0.2965, 0.5023], ["O", 0.6433, 0.6451, 0.1691], ["Hf", 0.3206, 0.8395, 0.102], ["O", 0.7926, 0.05, 0.5207], ["O", 0.3943, 0.2292, 0.507], ["O", 0.7974, 0.433, 0.2431], ["O", 0.0446, 0.5237, 0.4662], ["O", 0.5025, 0.4029, 0.1398], ["O", 0.4719, 0.8601, 0.2301], ["Y", 0.2704, 0.7936, 0.655], ["O", 0.8967, 0.899, 0.8514], ["O", 0.0705, 0.1429, 0.1948], ["O", 0.7937, 0.478, 0.7539], ["Y", 0.5918, 0.7842, 0.9585], ["Y", 0.4224, 0.2718, 0.2927], ["Hf", 0.1022, 0.5534, 0.6337], ["O", 0.3901, 0.6332, 0.3409], ["O", 0.5913, 0.1966, 0.2493], ["O", 0.893, 0.6385, 0.2578], ["O", 0.278, 0.45, 0.9329], ["Y", 0.5644, 0.0306, 0.1567]]}, "run_times": ["r²SCAN and HSE06 on the channel's crystal in our DFT code (8 atoms): 8 s on 16 vCPUs (Intel Xeon).", "melt, quench and vibrations of the glass with PET-MAD, 6 runs (98 atoms): 840 to 2,574 s each on 4 vCPUs (AMD EPYC, Intel Xeon).", "r²SCAN relaxation of the glass in our DFT code, 6 runs (98 atoms): 110 to 1,325 s each on 16 vCPUs (AMD EPYC, Intel Xeon).", "levels of the glass in our DFT code, once with HSE06 and twice with dielectric-dependent PBE0, 6 runs (98 atoms): 412 to 1,794 s each on 16 vCPUs (AMD EPYC, Intel Xeon).", "melt and quench of the insulator on the channel with PET-MAD, 10 runs (278 atoms): 1,078 to 1,983 s each on 16 vCPUs (AMD EPYC).", "r²SCAN relaxation of the stack in our DFT code, 10 runs (374 atoms): 321 to 508 s each on 16 vCPUs (Intel Xeon)."]}